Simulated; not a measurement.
{"formula": "Cu2Hg0.25Fe0.75SiS4", "space_group": "Pmn2_1", "property": "random alloy", "of": {"alloy": "Cu2Hg1-xFexSiS4", "x": 0.75}, "method": {"name": "r²SCAN on a special quasirandom cell of 128 atoms, at 0 K and without the entropy of mixing; the gap is HSE06's without spin–orbit coupling, from that cell's highest filled level to its lowest empty one", "program": "The DFT code, and icet 4.0 for the arrangement", "known_error": "In our tests on 44 magnetic insulators of 3d metals, HSE06 missed the measured gap, mostly an edge of absorption, by 0.7 eV on average, and was usually too wide."}, "notes": ["The gap is that of one small arrangement, whose outermost levels may lie on a few atoms, so it can differ in a larger cell.", "In our tests two codes' mixing energies differed by up to 1.3 meV per atom, which here would be 0.06 eV in the interaction parameter.", "Without a U, r²SCAN's gap in a compound with moments on an open d shell can be several times too narrow, or missing.", "r²SCAN can choose the wrong magnetic order for an end member, or give one to a crystal that really has none.", "Spin–orbit coupling is left out, which may narrow the gap.", "The cell holds only 4 Hg atoms, so it is a rough stand-in for a random alloy.", "The distances are means over each shared site's 4 nearest atoms."], "values": {"band_gap_eV": 2.41, "mixing_energy_meV_per_atom": 2.9, "interaction_parameter_eV_per_shared_site": 0.125, "formation_energy_eV_per_atom": -0.55, "net_spin_moment_μB_per_atom": 0.0, "mean_sizes_of_spin_moments_in_atomic_spheres_μB": {"Fe": 3.22}, "density_g_per_cm3": 4.28, "volume_Å3_per_atom": 18.21, "volume_above_vegards_law_percent": 0.0, "mean_nearest_neighbour_distances_Å": {"Hg–S": 2.55, "Fe–S": 2.34}}, "structure": {"cell": {"a": 7.44, "b": 6.369, "c": 6.148}, "sites": [["Cu", "4b", 0.2487, 0.173, 0], [{"Hg": 0.25, "Fe": 0.75}, "2a", 0, 0.3461, 0.508], ["Si", "2a", 0, 0.6731, 0.0094], ["S", "2a", 0, 0.3533, 0.1185], ["S", "2a", 0, 0.6876, 0.66], ["S", "4b", 0.2337, 0.8338, 0.1297]], "relaxed_in": "r²SCAN", "starting_structure": "one between the relaxed Cu2HgSiS4 and Cu2FeSiS4, both begun in the structure of Cu2HgSiS4, which is a calculated one from the Materials Project"}, "ground_state": {"method": "r²SCAN", "program": "dft", "energy_above_hull_meV_per_atom": 10}, "notes_on_the_results": {"notes": ["Among measured and predicted phases the hull is of Cu5Si2S7 (C2), Cu2FeSiS4 (Pmn2_1), CuFe2S3 (Pnma), SiS2 (Ibam) and Hg, and lies 7 meV per atom below the end members in this structure, from which the mixing energy is taken.", "The cell's spins were started in the antiferromagnetic order that was found for Cu2FeSiS4. No other start was tried, so a lower state may exist, and a real alloy's spins may be disordered. The mixing energy is taken from each end member's own lowest state, which for Cu2HgSiS4 has no moments.", "The structure is the supercell's average, in Cu2HgSiS4's symmetry, and the atoms lie up to 0.21 Å from its sites. A learned potential took the relaxation's first steps, and DFT finished it.", "The formation energy is relative to fcc Cu, ferromagnetic bcc Fe, solid Hg, diamond Si and orthorhombic S₈.", "The Cu₅Si₂S₇ on the hull lies 8 meV per atom below a measured form, which is in space group Cc (COD 2107232)."]}, "run_times": {"this_property": ["r²SCAN single point, 4 runs (16 atoms): from 17 s (36 k-points) to 40 s (192 k-points) on 4 vCPUs (AMD EPYC), summing to 1.8 min.", "r²SCAN relaxation (16 atoms, 72 k-points, 5 steps): 10 s on 16 vCPUs (AMD EPYC).", "r²SCAN single point with band energies (16 atoms, 72 k-points, bands at 95 k-points): 18 s on 16 vCPUs (AMD EPYC).", "r²SCAN single point with band energies (16 atoms, 72 k-points, bands at 4 k-points): 21 s on 4 vCPUs (AMD EPYC).", "r²SCAN+SOC single point with band energies (16 atoms, 36 k-points, bands at 12 k-points): 22 s on 16 vCPUs (AMD EPYC).", "The learned potential PET-OMat, first guess at the structure, which DFT may not use (16 atoms): 7 s on 4 vCPUs (Intel Xeon).", "r²SCAN single point, 8 runs (16 atoms): from 11 s (48 k-points, light settings) to 40 s (48 k-points, spin-polarised, light settings) on 4 vCPUs, summing to 3.2 min.", "r²SCAN single point, 14 runs (spin-polarised): from 17 s (32 atoms, 24 k-points, light settings) to 8.7 min (128 atoms, 3×3×3 k-mesh) on 16 vCPUs (Intel Xeon), summing to 14 min.", "r²SCAN relaxation, 3 runs (spin-polarised): from 12 s (16 atoms, 36 k-points, 5 steps) to 8.9 min (128 atoms, 12 k-points, 4 steps) on 16 vCPUs, summing to 9.5 min.", "r²SCAN single point with band energies, 5 runs (spin-polarised): from 60 s (32 atoms, 75 k-points, bands at 15 k-points) to 37 min (128 atoms, 3×3×3 k-mesh, bands at 38 k-points) on 16 vCPUs (Intel Xeon), summing to 62 min.", "The learned potential PET-OMat, relaxations of the shaken end members, with the choice of their supercell (128 atoms): 47 s on 4 vCPUs (AMD EPYC).", "icet and the learned potential PET-OMat, search for a special quasirandom structure, and its relaxation to start DFT from (128 atoms): 44 s on 4 vCPUs (AMD EPYC).", "HSE06 single point with band energies (128 atoms, 4 k-points, bands at 2 k-points, spin-polarised): 14 min on 32 vCPUs (Intel Xeon).", "Together these used 31 vCPU-hours.", "Of these, the runs added for a random alloy's supercell (methods run: r²SCAN, a learned potential, HSE06) used 31 vCPU-hours.", "A calculation may also rest on runs that weren't added for it.", "Its runs, timed or not, include those on its pure end members."]}}